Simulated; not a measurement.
{"formula": "Ba4TeSeS2", "space_group": "P2/m", "property": "dielectric response", "method": {"name": "r²SCAN perturbation theory for the field, and r²SCAN+rVV10 finite displacements for the vibrations, at 0 K", "program": "dft", "known_error": "In our tests against measurements, in r²SCAN, electronic permittivities of main-group and closed-shell compounds were typically 4% too high (65 crystals), and static ones under 20 were 4% off (85, mostly measured at room temperature)."}, "notes": ["The indices and the reflectance, at normal incidence, hold well below the gap and above the vibrations, and the polarisability is by Clausius and Mossotti's relation. A single permittivity is a mean over directions, and the single index and the reflectance follow from the mean electronic permittivity. The principal indices are listed lowest first, and the birefringence is their spread.", "Tensors have x along a and y in the plane of a and b, and a Born tensor is that of the atom at its site's listed position, with a row for each direction of the field. An element's sites are numbered in the structure's order.", "The listed frequencies are harmonic, at Γ and transverse, with each degenerate set given once. Stability away from Γ wasn't calculated.", "The values leave out spin–orbit coupling.", "The remaining notes are on the crystal's structure and ground state.", "The gap in r²SCAN+rVV10 is typically 20 to 30% too narrow, by our tests.", "With spin–orbit coupling a gap in r²SCAN+rVV10 is usually too narrow, so it needn't be nearer the real one than the gap without."], "values": {"static_permittivity": 12.7, "electronic_permittivity": 4.82, "ionic_permittivity": 7.89, "refractive_index": 2.19, "principal_refractive_indices": [2.189, 2.195, 2.199], "birefringence": 0.01, "reflectance_below_the_gap": 0.14, "electronic_polarisability_Å3_per_formula_unit": 38.5, "static_permittivity_tensor": [[12.8, 0, -0.1], [0, 12.7, 0], [-0.1, 0, 12.6]], "electronic_permittivity_tensor": [[4.82, 0, 0], [0, 4.84, 0], [0, 0, 4.79]], "born_charges_e": [{"site": "Ba1", "mean": 2.56, "tensor": [[2.57, 0, -0.02], [0, 2.53, 0], [-0.02, 0, 2.57]]}, {"site": "Ba2", "mean": 2.56, "tensor": [[2.53, 0, 0.02], [0, 2.58, 0], [0.02, 0, 2.56]]}, {"site": "Te", "mean": -2.35, "tensor": [[-2.32, 0, -0.03], [0, -2.37, 0], [-0.03, 0, -2.35]]}, {"site": "Se", "mean": -2.53, "tensor": [[-2.56, 0, 0.02], [0, -2.51, 0], [0.02, 0, -2.51]]}, {"site": "S1", "mean": -2.65, "tensor": [[-2.65, 0, 0.03], [0, -2.62, 0], [0.03, 0, -2.69]]}, {"site": "S2", "mean": -2.7, "tensor": [[-2.67, 0, -0.03], [0, -2.71, 0], [-0.03, 0, -2.71]]}], "infrared_active_frequencies_cm-1": [53, 54, 83, 101, 103, 107, 108, 118, 119, 143, 151, 159, 166, 186, 195], "permittivity_that_each_adds": [0.05, 0.06, 0.36, 1.25, 1.13, 0.06, 1.09, 0.49, 0.36, 0.74, 1.09, 0.14, 0.52, 0.52, 0.04], "other_optical_frequencies_cm-1": [63, 66, 82, 85, 122, 134], "highest_polar_longitudinal_frequency_cm-1": 231}, "structure": {"cell": {"a": 8.081, "b": 4.663, "c": 8.099, "beta": 109.42}, "sites": [["Ba", "2m", 0.2521, 0, 0.7372], ["Ba", "2n", 0.2626, 0.5, 0.2683], ["Te", "1a", 0, 0, 0], ["Se", "1e", 0.5, 0.5, 0], ["S", "1f", 0, 0.5, 0.5], ["S", "1g", 0.5, 0, 0.5]], "relaxed_in": "r²SCAN+rVV10", "starting_structure": "a calculated one from the Alexandria database"}, "ground_state": {"method": "r²SCAN+rVV10", "program": "dft", "energy_above_hull_meV_per_atom": 29, "magnetic_order": "none"}, "notes_on_the_results": {"notes": ["Of the 7.89 that the ions add to the mean permittivity, 1.25 comes from the vibration at 101 cm⁻¹ (kinetic energy 71% Se and 21% Ba), 1.13 from that at 103 cm⁻¹ (73% Se and 18% Ba) and 1.09 from that at 108 cm⁻¹ (71% Se and 22% Ba). The lowest vibration that adds 0.1 or more is at 83 cm⁻¹ (63% Ba and 35% Te), and adds 0.36. The polar vibrations' mean frequency, weighted by what each adds and taken over inverse squares, is 116 cm⁻¹.", "The lowest optical vibration's kinetic energy is 67% Ba and 20% Te, and the highest one's 95% S.", "The structure's symmetry forbids piezoelectricity."]}, "run_times": {"this_property": ["r²SCAN+rVV10 finite-difference Γ-point phonons with their ground state (8 atoms, 54 k-points): 90 s on 16 vCPUs (Intel Xeon).", "r²SCAN DFPT permittivity and Born charges with their ground state (8 atoms, 54 k-points, further k-points of its own for the field's response): 29 s on 16 vCPUs (AMD EPYC).", "Together these used 32 vCPU-minutes."]}}